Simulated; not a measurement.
{"formula": "K2CuNbS4", "space_group": "Fddd", "property": "relaxed structure and ground state", "method": {"name": "r²SCAN", "program": "dft", "in_general": "The crystal is relaxed with density functional theory in a plane-wave PAW code, using r²SCAN, a meta-GGA functional, with spin. DFT starts from a learned potential's guess (PET-MAD or PET-OMat) where that lies near the starting structure, and from the starting structure too where the guess goes far. A few collinear magnetic orders are tried wherever a moment survives, and the relaxation keeps the starting symmetry unless such an order lowers it. All this is at 0 K, for perfectly ordered crystals, without zero-point energy, spin–orbit coupling, a Hubbard U or long-range dispersion forces."}, "structure": {"origin_choice": 2, "cell": {"a": 5.544, "b": 13.189, "c": 23.213}, "sites": [["K", "16g", 0.125, 0.125, 0.4462], ["Cu", "8a", 0.125, 0.125, 0.125], ["Nb", "8b", 0.125, 0.125, 0.625], ["S", "32h", 0.1191, 0.2748, 0.9305]], "relaxed_in": "r²SCAN", "starting_structure": "a measured one from the Crystallography Open Database", "before_relaxation": {"space_group": "Fddd", "origin_choice": 2, "cell": {"a": 5.585, "b": 13.132, "c": 23.126}, "sites": [["K", "16g", 0.125, 0.125, 0.4465], ["Cu", "8a", 0.125, 0.125, 0.125], ["Nb", "8b", 0.125, 0.125, 0.625], ["S", "32h", 0.1139, 0.274, 0.931]]}}, "values": {"volume_Å3_per_atom": 26.52, "density_g_per_cm3": 2.84, "formation_energy_eV_per_atom": -1.241, "cohesive_energy_eV_per_atom": 4.22, "band_gap_eV": 2.22, "least_direct_gap_eV": 2.42, "magnetic_order": "none"}, "measured": ["Measured at an unlisted temperature: a = 5.585 Å, b = 13.132 Å and c = 23.126 Å (Zeitschrift für Kristallographie 211, 931, 1996; COD 8103944). The relaxed volume is 0.1% larger. In the measured cell, the relaxed fractional coordinates put every atom within 0.04 Å of its measured place."], "notes_on_the_results": {"notes": ["Relaxed K₂CuNbS₄: space group Fddd, 16 atoms in the primitive cell, 26.52 Å³ per atom, 2.84 g/cm³", "Neighbours: K has 8 S at 3.40 to 3.54 Å. Cu has 4 S at 2.33 Å and 2 Nb at 2.77 Å [CuS₄ tetrahedron, angles 105 to 113°]. Nb has 4 S at 2.29 Å and 2 Cu at 2.77 Å [NbS₄ tetrahedron]. S has 1 Nb at 2.29 Å, 1 Cu at 2.33 Å (Nb–S–Cu 74°) and 4 K at 3.40 to 3.54 Å. The shortest K–Cu distance is 3.94 Å and K–Nb 3.94 Å.", "Formation energy: −1.241 eV per atom, from bcc K (space group Im-3m), fcc Cu (space group Fm-3m), bcc Nb (space group Im-3m) and orthorhombic S₈ (space group Fddd).", "Magnetism: no moments survive from a start with parallel spins.", "Band gap (r²SCAN): 2.22 eV, indirect, from a point near k = (0.47, 0, 0) to the zone-boundary point k = (0, 0, 1). The least direct gap is 2.42 eV, at a point near k = (0.47, 0, 0). Here k is in the reciprocal axes of the conventional cell."]}, "run_times": {"this_calculation": ["r²SCAN single point, 2 runs (16 atoms): 34 s (120 k-points) and 41 s (20 k-points, spin-polarised) on 4 vCPUs (Intel Xeon).", "r²SCAN relaxation (16 atoms, 20 k-points, 4 steps): 29 s on 4 vCPUs (Intel Xeon).", "r²SCAN single point with band energies (16 atoms, 20 k-points, bands at 43 k-points): 12 s on 16 vCPUs (Intel Xeon).", "r²SCAN single point with band energies (16 atoms, 20 k-points, bands at 27 k-points): 25 s on 4 vCPUs (Intel Xeon).", "Together these used 12 vCPU-minutes."]}}